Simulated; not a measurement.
{"property": "capture of carriers at a defect's level", "host": "Hf₀.₅Zr₀.₅O₂ in hafnia's polar orthorhombic form, with Hf and Zr in alternate (001) planes", "formula": "HfZrO4", "space_group": "Pc", "defect": "C on a site of O next to La on a site of Hf", "symbol": "C_O–La_Hf", "level": "(+3/+2)", "method": "Every value is calculated by DFT, and not measured, in our plane-wave PAW DFT code. Each is under its method's name: the screened hybrid HSE06; DD-r²SCAN, which is r²SCAN with a share of 1/ε∞ = 0.205 of unscreened exact exchange; the middle-range hybrid HISS; or plain r²SCAN, whose gap is too narrow. The cell has 144 sites, on r²SCAN's lattice, with one mean-value k-point and smooth cutoffs centred on 510 eV (HSE06 and HISS) and 540 eV (DD-r²SCAN and r²SCAN). Each charge's start came from a search of many sites, shapes and spins in r²SCAN and HSE06, on an earlier build. HSE06 relaxed those starts. To find two states that a downhill path joins, one charge's structure is then given the other charge and relaxed. Each method relaxed both states at those spins, and followed each along the line through the minima, with closed shells kept unpolarised. Lower electronic states were searched for at both minima's structures, and not at the other points. The points take a looser SCF tolerance than the default, which moved a test's energy by under 0.2 meV. Where the carrier leaves its orbital on the defect, the difference of the two curves is extended as a straight line. Levels have Kumagai and Oba's correction (Phys. Rev. B 89, 195205), and count from that method's own band edges. The ions beyond the cell are added, as a second vibration that a point charge displaces, to the relaxation energies, Huang–Rhys factors, light, barriers and cross-sections. Cross-sections follow Alkauskas, Yan and Van de Walle (Phys. Rev. B 90, 075202), on each method's anharmonic curves. All take HSE06's electron–phonon coupling with the bands within 26 meV of the edge, uncorrected for the cell's charge, and a point charge's Sommerfeld factor at HSE06's harmonic mean mass. That analysis is by our own code. There is no spin–orbit coupling, dispersion term, vibrational entropy or narrowing of the gap by vibrations.", "lab_check": {"result": "This kind missed most of the marks that were set before it was compared with measurements. Only its levels passed. The figures are HSE06's, mostly for Si, Ge and GaN, and no gate oxide or silicon nitride was checked.", "levels": "Passed in HSE06 and DD-r²SCAN, and missed in the other two. 55 of 57 were found, and missed by 0.13 eV on average (10% of the gap), and by up to 0.67. DD-r²SCAN's missed by 0.13, HISS's by 0.18 and r²SCAN's by 0.28. Differences within a host missed by 0.14 eV, which is 90% of their mean size, though those over 0.2 eV had the right sign in 93% of pairs. The only three in oxides (Ga₂O₃ and ZnO) were all about 0.4 eV too shallow (34 to 71% of their depth). HSE06's gaps of GaN and AlN are 8% too narrow, and the other hybrids' 5 to 16% too wide. Oxides' gaps may be further off.", "relaxation_energies": "Missed. 20 were too large by 0.17 eV on average (53% of the measured mean), as an offset and not a factor, and the other hybrids' were larger still. In GaN about 0.07 eV of that comes from how the measured ones are defined. Changes within a host were good to 28%, and those over 0.1 eV had the right sign in 96% of pairs. Ten phonon energies were 37% too low, largely as they leave out the ions beyond the cell.", "light": "Missed. All 16 energies were too low, by 0.45 eV on average (17%; DD-r²SCAN's missed by 12% and HISS's by 11%) and by up to 1.3 in ZnO, though changes over 0.2 eV within a host all had the right sign. Ten widths in GaN were within 11% on average, but their order was unreliable.", "cross_sections": "Missed badly. 30 of 44 got a value. The 16 that release under three times their relaxation energy were off by a median factor of 10, and by up to 10⁵. The other 14 were off by a median factor of about 6,000, and by up to 10¹⁰ or more, nearly all too low, as were all 7 at attractive centres.", "barriers": "Missed. The cross-sections' own had a value for only 11, which missed by 0.02 eV on average, or as much as their size. Of the 16 classical barriers on the curves, 8 were under 0.1 eV, and the rest were 0.12 to 2.3 eV. So a high barrier or a small cross-section here doesn't show that the real capture is slow."}, "known_error": "A random sample, of 69 levels of 25 defects, was repeated in HSE06 in a cell about twice as large, at one k-point. In gaps over 2 eV the levels moved by 0.3% of the gap on average, the relaxation energies by 1.5% of their mean and the barriers by 5% of theirs. In narrower gaps those were 1.3%, 7% and 27%, the last mostly in a few cases. Cross-sections typically moved under twofold, but at worst by over 10⁵ (in Ge). By the later, fuller set of those repeats, about one in nine distances between the minima, and one in seven Huang–Rhys factors, moved by 10% or more. Searching 26 crossings in all coordinates changed their barriers by about 20% of their mean, and lowered 5 by over 0.1 eV. In a small cell, VASP's HSE06 repeated 172 sums of the two relaxation energies to 0.3% of their mean in the wider gaps, and to 0.5% in the narrower. In one more it ended in another electronic state, and was 55% higher. A barrier that rests on an extended curve is rough. Searching 61 defects again, with three times the random moves, found a lower state at 7 of their 183 stable charges (4%).", "definitions": "Q is the mass-weighted distance along the straight line from the higher charge's minimum (x = 0) to the lower's (x = 1). A charge's relaxation energy is its energy at the other's structure above its own minimum. Its phonon energy is from the cell's curvature along Q about that minimum, and its Huang–Rhys factor counts the phonons in its relaxation. A barrier on the curves is the least classical energy at which the two states meet, with the carrier at its band's edge. Tunnelling or a crossing off the line can make a real activation energy far lower, and a repulsive centre's field adds to it. Marcus's is (released − λ)²/4λ, for the mean relaxation energy λ, where the two are within twofold. A capture is inverted if it releases more than the final charge's relaxation energy. Light's energies are vertical ones, between the level and that band's edge. They're given where they lie in the gap and both charges keep the carrier on the defect, and don't show that it glows. A width is at half height, for a Gaussian. It takes one vibration along the line for all those in the cell, and so is narrower than they would give wherever soft and stiff ones both take part. A cross-section is for direct capture by many phonons alone, into one final structure, and is the coefficient over √(3kT/m), with the density-of-states mass. It leaves out capture through excited or hydrogen-like states, other vibrations, Auger capture and light, so a real one can be far larger. The carrier is taken to be in its band, though many oxides trap holes by themselves. A host's atom between the sites, with an empty site beside it, has sometimes just swung aside by about 1 Å, with its bonds whole. A small v is a vacancy.", "notes_with_values_in_HSE06_unless_they_name_another_method": ["In this host HSE06 traps a hole with no defect, about 0.35 eV from its band's edge. So a defect binds one only by as much as its level is deeper than that.", "Some of these results are doubtful; see the notes after them."], "band_gap_eV": {"HSE06": 5.62, "DD-r²SCAN": 6.33, "HISS": 6.49, "r²SCAN": 4.47}, "level_above_valence_band_eV": {"HSE06": 2.57, "DD-r²SCAN": 2.83, "HISS": 3.07, "r²SCAN": 1.74}, "distance_between_the_minima_u½Å": {"HSE06": 2.71, "DD-r²SCAN": 2.7, "HISS": 2.68, "r²SCAN": 2.71}, "longest_move_of_an_atom_Å": {"HSE06": 0.3, "DD-r²SCAN": 0.3, "HISS": 0.3, "r²SCAN": 0.3}, "part_of_each_relaxation_energy_from_ions_beyond_the_cell_eV": 0.29, "states": [{"charge": 3, "net_spin_μB": 0, "structure_in_HSE06": "One C lies between the sites, with 2 O at 1.29 Å, 2 Zr at 2.27 to 2.63 Å and 1 Hf at 2.60 Å. One La lies on a 7-fold site of Hf, with 7 O at 2.21 to 2.82 Å. A 3-fold site of O is empty, 1.78 Å from the C and 2.12 Å from the La. Those two atoms are 3.85 Å apart. Of the host's other atoms, these have drawn apart: O–Hf from 2.14 to 2.85 Å.", "relaxation_energy_eV": {"HSE06": 1.44, "DD-r²SCAN": 1.49, "HISS": 1.55, "r²SCAN": 1.36}, "phonon_energy_meV": {"HSE06": 36, "DD-r²SCAN": 37, "HISS": 38, "r²SCAN": 36}, "Huang_Rhys_factor": {"HSE06": 35.0, "DD-r²SCAN": 36.0, "HISS": 36.0, "r²SCAN": 34.0}}, {"charge": 2, "net_spin_μB": 1, "structure_in_HSE06": "One C lies between the sites, with 2 O at 1.37 to 1.38 Å, 2 Zr at 2.26 to 2.40 Å and 1 Hf at 2.50 Å. One La lies on a 7-fold site of Hf, with 7 O at 2.21 to 2.80 Å. A 3-fold site of O is empty, 1.53 Å from the C and 2.07 Å from the La. Those two atoms are 3.53 Å apart. Of the host's other atoms, these have drawn apart: O–Hf from 2.14 to 2.84 Å.", "relaxation_energy_eV": {"HSE06": 1.44, "DD-r²SCAN": 1.49, "HISS": 1.56, "r²SCAN": 1.37}, "phonon_energy_meV": {"HSE06": 38, "DD-r²SCAN": 38, "HISS": 40, "r²SCAN": 36}, "Huang_Rhys_factor": {"HSE06": 34.0, "DD-r²SCAN": 35.0, "HISS": 36.0, "r²SCAN": 33.0}}], "electron_capture": {"reaction": "C_O–La_Hf(+3) + e⁻ → C_O–La_Hf(+2)", "centre": "attractive", "energy_released_eV": {"HSE06": 3.05, "DD-r²SCAN": 3.5, "HISS": 3.43, "r²SCAN": 2.73}, "barrier_rests_on_an_extended_curve_in": "r²SCAN", "Marcus's_barrier_eV": {"HSE06": 0.45, "DD-r²SCAN": 0.68, "HISS": 0.56, "r²SCAN": 0.34}, "emitted_light_eV": {"HSE06": 1.61, "DD-r²SCAN": 2.01, "HISS": 1.87, "r²SCAN": 1.36}, "its_width_at_0_K_eV": {"HSE06": 0.57, "DD-r²SCAN": 0.59, "HISS": 0.61, "r²SCAN": 0.56}, "absorbed_light_that_frees_the_carrier_eV": {"HSE06": 4.49, "DD-r²SCAN": 5.0, "HISS": 4.98, "r²SCAN": 4.09}, "doubts_on_the_cross_section": "With the coupling at C_O–La_Hf(+3) instead, HSE06 gives 6.2e-20 cm². An attractive centre often captures much faster through its hydrogen-like states.", "direct_multiphonon_cross_section_at_300_K_cm²": {"HSE06": 7.6e-19, "DD-r²SCAN": 1.5e-21, "HISS": 4.2e-20, "r²SCAN": 1.9e-17}, "its_range_among_the_hybrids_in_decades": 2.7, "in_HSE06": {"coupling_eV_per_u½Å": 0.031, "coupling_taken_at": "C_O–La_Hf(+2)", "Sommerfeld_factor_at_300_K": 28.0, "coefficient_at_300_K_cm³_per_s": 6.6e-12, "cross_section_cm²": {"150 K": 2e-19, "450 K": 4.1e-18}, "its_activation_energy_near_300_K_eV": 0.09}}, "hole_capture": {"reaction": "C_O–La_Hf(+2) + h⁺ → C_O–La_Hf(+3)", "centre": "repulsive", "energy_released_eV": {"HSE06": 2.57, "DD-r²SCAN": 2.83, "HISS": 3.07, "r²SCAN": 1.74}, "barrier_on_the_curves_eV": {"r²SCAN": 0.03}, "Marcus's_barrier_eV": {"HSE06": 0.22, "DD-r²SCAN": 0.3, "HISS": 0.37, "r²SCAN": 0.03}, "emitted_light_eV": {"HSE06": 1.13, "DD-r²SCAN": 1.33, "HISS": 1.51, "r²SCAN": 0.38}, "its_width_at_0_K_eV": {"HSE06": 0.59, "DD-r²SCAN": 0.6, "HISS": 0.62}, "absorbed_light_that_frees_the_carrier_eV": {"HSE06": 4.01, "DD-r²SCAN": 4.32, "HISS": 4.62, "r²SCAN": 3.11}, "doubts_on_the_cross_section": "The coupling along the line is very weak, as it is where symmetry forbids it, so other vibrations, or a band just past the edge, may carry the capture. With the coupling at C_O–La_Hf(+2) instead, HSE06 gives 3.1e-24 cm².", "direct_multiphonon_cross_section_at_300_K_cm²": {"HSE06": 1.8e-22, "DD-r²SCAN": 2.4e-23, "HISS": 4.2e-24, "r²SCAN": 4.1e-20}, "its_range_among_the_hybrids_in_decades": 1.6, "in_HSE06": {"coupling_eV_per_u½Å": 0.0028, "coupling_taken_at": "C_O–La_Hf(+3)", "Sommerfeld_factor_at_300_K": 0.00048, "coefficient_at_300_K_cm³_per_s": 1.3e-15, "cross_section_cm²": {"150 K": 4.8e-24, "450 K": 1.7e-21}, "its_activation_energy_near_300_K_eV": 0.14}}, "agreement_between_methods": {"the_level_lies": {"in the gap's lower half": "HSE06, DD-r²SCAN, HISS and r²SCAN"}, "the_lower_barrier_on_the_curves_is": {"the hole's": "HSE06, DD-r²SCAN, HISS and r²SCAN"}, "the_electron's_capture_is": {"inverted": "HSE06, DD-r²SCAN, HISS and r²SCAN"}, "the_hole's_capture_is": {"inverted": "HSE06, DD-r²SCAN, HISS and r²SCAN"}, "range_of_λ_among_the_hybrids_as_percent_of_its_mean": 8}, "atoms_in_HSE06": {"orbital_that_takes_the_carrier": "By Löwdin's projections at x = 0.5 and one k-point, which can make like atoms differ, it has 44% on C1 (mostly p), 11% on O2 (mostly p), 9% on Zr1 (mostly d), 9% on O1 (mostly p) and 8% on Zr2 (mostly d), and 2% on the half of the atoms that is furthest from the defect.", "bonds_and_near_distances_that_change_most_Å_from_+3_to_+2": ["Zr2–C1 2.626 → 2.399", "Zr1–O2 2.319 → 2.193", "Hf1–C1 2.595 → 2.497", "O2–C1 1.291 → 1.378", "O1–C1 1.290 → 1.371", "Zr2–O1 2.309 → 2.233"], "columns": "atom | place at x = 0, in Å from the defect's middle | move to x = 1, in Å | moments at x = 0 and 1, in μB | Bader charges likewise", "nearest_atoms": ["La1 | -0.49 -0.74 -1.77 | 0.01 0.01 0.05 | 0.00 0.01 | 2.19 2.19", "C1 | 0.33 0.58 1.74 | -0.05 -0.22 -0.20 | 0.00 0.43 | 1.15 0.52", "O1 | 1.32 0.23 2.49 | 0.00 0.04 -0.06 | 0.00 0.10 | -1.35 -1.31", "O2 | -0.80 0.66 2.35 | -0.07 -0.04 -0.11 | 0.00 0.12 | -1.31 -1.28", "O3 | -1.31 1.13 -2.62 | -0.01 -0.02 -0.02 | 0.00 0.00 | -1.34 -1.35", "Zr1 | -0.82 2.19 0.62 | 0.03 -0.03 0.07 | 0.00 0.12 | 2.63 2.62", "O4 | -1.81 -1.95 -0.33 | -0.01 -0.01 -0.01 | 0.00 0.00 | -1.36 -1.36", "O5 | 0.67 2.86 2.03 | -0.01 0.05 0.02 | 0.00 0.01 | -1.36 -1.38", "O6 | 1.48 0.25 -2.59 | 0.00 0.01 0.00 | 0.00 0.00 | -1.35 -1.36", "O7 | -2.06 -1.94 -3.07 | 0.00 0.01 0.01 | 0.00 0.00 | -1.37 -1.37", "Zr2 | 2.18 -0.97 0.71 | -0.07 0.01 0.03 | 0.00 0.06 | 2.67 2.65", "O8 | -2.15 0.79 -0.09 | -0.04 0.00 -0.03 | 0.00 0.00 | -1.39 -1.39", "O9 | 0.79 -2.31 -3.10 | 0.00 0.01 0.01 | 0.00 0.00 | -1.38 -1.38", "O10 | 0.97 -2.12 -0.42 | -0.01 -0.06 0.01 | 0.00 0.01 | -1.37 -1.37", "Hf1 | -0.42 -1.13 3.54 | 0.03 0.04 -0.08 | 0.00 0.04 | 2.74 2.74"]}, "curves_in_HSE06": {"columns": "x | Q in u½Å | the cell's energy in eV above its own minimum, of C_O–La_Hf(+3) | of C_O–La_Hf(+2). Brackets mark a point that the curve leaves out, as one charge's electrons are changing their state there or before it, and a dash one that wasn't obtained.", "points": ["-1.48 | -4.01 | 2.604 | –", "-1.09 | -2.95 | 1.403 | (3.999)", "-0.72 | -1.94 | 0.601 | 2.948", "-0.35 | -0.94 | 0.140 | 1.967", "0.00 | 0.00 | 0.000 | 1.153", "0.25 | 0.68 | 0.073 | 0.669", "0.50 | 1.35 | 0.292 | 0.305", "0.75 | 2.03 | 0.654 | 0.077", "1.00 | 2.71 | 1.155 | 0.000", "1.34 | 3.62 | 2.037 | 0.143", "1.69 | 4.58 | 3.173 | 0.598", "2.06 | 5.58 | 4.499 | 1.392", "2.46 | 6.66 | (5.964) | 2.585"]}, "host_crystal": {"primitive_cell_Å": ["0.0000 5.0511 0.0000", "-0.0077 0.0000 5.0781", "5.2654 0.0000 -0.0080"], "supercell_matrix": [[-2, 1, -1], [1, -2, -1], [-1, -2, 1]], "nearest_image_Å": 12.5, "means_over_directions_in_r²SCAN": {"optical_permittivity": 4.88, "static_permittivity": 23.6, "mean_longitudinal_optical_phonon_meV": 83}, "masses_of_one_band_and_valley_in_HSE06": {"electron": {"density_of_states": 1.8, "harmonic_mean": 1.8}, "hole": {"density_of_states": 2.5, "harmonic_mean": 1.7}}}, "notes_on_the_results": {"notes_with_values_in_HSE06_unless_they_name_another_method": ["This C_O–La_Hf(+3) lies 0.50 eV above the lowest that was found at that charge, and so is metastable. The level between the two charges' lowest states is at 3.06 eV from the valence band's edge.", "In C_O–La_Hf(+3), C has left its site.", "C_O–La_Hf(+3) is never the lowest charge (a negative U), by at least 0.02 eV: +5 and +1 are equal at 2.85 eV from the valence band's edge.", "In C_O–La_Hf(+2), C has left its site.", "C_O–La_Hf(+2) is never the lowest charge (a negative U), by at least 0.23 eV: +5 and +1 are equal at 2.85 eV from the valence band's edge."]}, "run_times": ["HSE06 relaxation and search for lower electronic states in our DFT code, 4 runs (144 atoms): 30 to 47 s each on one H100.", "HSE06 in our DFT code: both charges' relaxations, the points of both curves, and the searches for lower electronic states (144 atoms): 216 s on one H100.", "HSE06 relaxation of the perfect supercell, and band edges in the primitive cell, in our DFT code (144 atoms): 24 s on one H200.", "HSE06 electron–phonon couplings with the band edges in our DFT code (144 atoms): 142 s on one H100.", "DD-r²SCAN in our DFT code: both charges' relaxations, the points of both curves, and the searches for lower electronic states (144 atoms): 274 s on one H100.", "DD-r²SCAN relaxation of the perfect supercell, and band edges in the primitive cell, in our DFT code (144 atoms): 24 s on one H200.", "HISS in our DFT code: both charges' relaxations, the points of both curves, and the searches for lower electronic states (144 atoms): 316 s on one H100.", "HISS relaxation of the perfect supercell, and band edges in the primitive cell, in our DFT code (144 atoms): 34 s on one H200.", "r²SCAN in our DFT code: both charges' relaxations, the points of both curves, and the searches for lower electronic states (144 atoms): 1,127 s on 32 vCPUs (Intel Xeon 6975P-C).", "r²SCAN relaxation of the perfect supercell, and band edges in the primitive cell, in our DFT code (144 atoms): 17 s on 32 vCPUs (AMD EPYC)."]}